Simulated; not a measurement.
{"formula": "Cu2As4S3Cl2", "space_group": "P2_1/m", "property": "band gap under pressure", "method": {"name": "r²SCAN+rVV10, from cells of slightly less and more volume with the shape and atoms relaxed, at 0 K", "program": "dft", "known_error": "In our tests of r²SCAN on nine mostly stiff crystals without moments, the gap's dE/d ln V was on average 1.0 eV from the measured one and its dE/dP 7 meV per GPa, though a soft crystal's error per GPa can be many times that."}, "notes": ["Its molecules, chains or layers are only weakly bound to one another, so the modulus, and any slope per GPa, is rough.", "The remaining notes are on the crystal's structure and ground state.", "r²SCAN binds monovalent Cu in halides too weakly against divalent Cu and the metal, by 0.3 to 0.5 eV for each Cu atom in our tests against measurement. So it makes the real CuCl, CuBr and CuI unstable, and halides with less Cu too stable.", "r²SCAN+rVV10 puts Cu's and Ag's filled d levels too high, so such a compound's gap is typically 0.6 to 1.1 eV too narrow, and can close."], "caution": "Some of these results are doubtful; see the notes after them.", "structure": {"cell": {"a": 6.144, "b": 6.897, "c": 11.793, "beta": 102.91}, "sites": [["Cu", "4f", 0.0573, 0.0321, 0.1901], ["As", "2e", 0.4931, 0.25, 0.898], ["As", "2e", 0.5784, 0.25, 0.5958], ["As", "4f", 0.2379, 0.0691, 0.6086], ["S", "2e", 0.7609, 0.25, 0.7866], ["S", "4f", 0.304, -0.0022, 0.8003], ["Cl", "2e", 0.1081, 0.25, 0.0507], ["Cl", "2e", 0.2093, 0.25, 0.3512]], "relaxed_in": "r²SCAN+rVV10", "starting_structure": "a calculated one from the Materials Project"}, "values": {"gap_slope_with_pressure_meV_per_GPa": -11.5, "gap_slope_with_log_volume_eV": 0.28, "least_direct_gap_slope_with_log_volume_eV": 0.16, "hydrostatic_bulk_modulus_GPa": 24.7}, "ground_state": {"method": "r²SCAN+rVV10", "program": "dft", "energy_above_hull_meV_per_atom": 33, "band_gap_eV": 1.61, "magnetic_order": "none"}, "notes_on_the_results": {"notes": ["With 2% less and more volume (steps of 0.02 in ln V), and the shape and atoms relaxed, the pressure changes by +0.52 and −0.46 GPa, which is a bulk modulus of 24.7 GPa. Each 1% of volume changes a by 0.28%, b by 0.27% and c by 0.42%, and the angles too.", "The r²SCAN+rVV10 gap changes by −7 meV when squeezed and by +5 meV when stretched, so dE/d ln V is 0.28 eV and dE/dP is −11.5 meV per GPa.", "The least direct gap changes by −4 meV when squeezed and by +2 meV when stretched, so its dE/d ln V is 0.16 eV and its dE/dP is −6.7 meV per GPa.", "A slope of under 1 eV in the volume is within the method's error, so even its sign is unsure."]}, "run_times": {"this_property": ["r²SCAN+rVV10 relaxation in a fixed cell, 7 runs (22 atoms, 90 k-points): from 20 s (3 steps) to 70 s (6 steps) on 16 vCPUs, summing to 5.0 min.", "r²SCAN+rVV10 single point with band energies, 3 runs (22 atoms, 24 k-points, bands at 38 k-points): 16 to 21 s each on 16 vCPUs (Intel Xeon), summing to 55 s.", "Together these used 95 vCPU-minutes."]}}